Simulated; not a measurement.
{"formula": "Pr2AlGe6", "space_group": "C2/m", "property": "surface energy and work function", "of": {"face": "(1 1 0)", "terminations": ["2 Ge, with 2 Ge at 0.83 Å beneath it as cut", "Ge, with Pr at 0.09 Å beneath it as cut"]}, "method": {"name": "r²SCAN on a slab", "program": "our DFT code", "known_error": "In our r²SCAN tests, work functions were 0.2 eV too low on average and up to 0.7 (37 faces of 16 crystals), and five elements' mean surface energies within 21% of measurement; compounds' are untested."}, "notes": ["The surface stress is rough: in our test on one face of a metal, it went from 0.8 to 1.9 N/m with the mesh and the thickness.", "The cut breaks 15.5 Pr–Ge (3.16 to 3.24 Å), 4.6 Ge–Ge (2.54 to 2.56 Å), 3.1 Al–Ge (2.58 to 2.67 Å) and 3.1 Pr–Al (3.36 Å) bonds per nm², for the two new faces together.", "The slab's two sides differ, so its energy and stress are their means, and any pair of numbers is in the order of the terminations.", "The slab is bare and stoichiometric. A learned potential (PET-OMat) chose its cut and starting positions, from which r²SCAN relaxed it, with its middle held. A reconstruction may have been missed, and no other thickness was tried.", "The remaining notes are on the crystal's structure and ground state.", "Pr is calculated as trivalent, with its 4f electrons held in the core, so their moment and levels are left out. Its PAW file is pslibrary's, regenerated with an added f projector that was set by agreement with VASP."], "structure": {"cell": {"a": 8.359, "b": 8.772, "c": 10.779, "beta": 101.61}, "sites": [["Pr", "8j", 0.0867, 0.2475, 0.3361], ["Al", "4i", 0.1994, 0, 0.8054], ["Ge", "4i", 0.0705, 0, 0.1128], ["Ge", "4i", 0.1456, 0, 0.5637], ["Ge", "4i", 0.3624, 0, 0.4195], ["Ge", "4i", 0.489, 0, 0.1134], ["Ge", "8j", 0.2195, 0.2882, 0.8868]], "relaxed_in": "r²SCAN", "starting_structure": "a calculated one from the Materials Project", "slab": {"atoms": 36, "thickness_A": 12.0, "surface_cell": {"a": 6.06, "b": 10.78, "gamma": 98.0}}}, "values": {"mean_surface_energy_J_per_m2": 0.86, "work_function_eV": [4.44, 3.7], "mean_tensile_surface_stress_averaged_over_directions_N_per_m": 1.1, "outer_atoms_move_out_from_slab_middle_A": [{"Ge": {"least": -0.56, "greatest": -0.1}}, {"Ge": -0.08}]}, "ground_state": {"method": "r²SCAN", "program": "our DFT code", "energy_above_hull_meV_per_atom": 19, "magnetic_order_without_4f_moments": "none"}, "notes_on_the_results": {"notes": ["Another cut of this face gives 0.92 J/m², as the mean of its two sides.", "Another cut of this face gives 0.94 J/m²."]}, "run_times": {"this_property": ["The learned potential PET-OMat, first guess at the structure, which DFT may not use (18 atoms): 10 s on 4 vCPUs (AMD EPYC).", "The learned potential PET-OMat, screening and relaxations of candidate slabs, 3 runs (at most 112 atoms): from 2.5 min (1 face) to 6.4 min (14 faces) on 16 vCPUs (Intel Xeon), summing to 11 min.", "Our DFT code, r²SCAN relaxation in a fixed cell, 6 runs (cell with vacuum): from 50 s (36 atoms, 24 k-points, 6 steps) to 6.3 min (72 atoms, 12 k-points, 8 steps) on 16 vCPUs, summing to 18 min.", "Our DFT code, r²SCAN single point, 10 runs: from 33 s (18 atoms, 81 k-points, cell with vacuum) to 2.8 min (36 atoms, 54 k-points, cell with vacuum) on 16 vCPUs, summing to 16 min.", "Together these used 12 vCPU-hours.", "These runs were for 6 cuts of its faces together."]}}